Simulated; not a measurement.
{"capacitor": "A film of tetragonal (P4mm) PbZr₀.₅Ti₀.₅O₃ (001), 17 cation planes thick, ending in PbO, at the polar bulk's lattice, between Rh-ended RhAl(001) electrodes", "model": "It's a periodic stack at 0 K, which starts as one domain with abrupt, coherent interfaces, though the search may move their outermost anions. One slab of the electrode joins the film's top to the next image's bottom, which shorts the capacitor. The cell's area is 31.8 Å², each plane has 2 of the film's cations, and the electrodes are strained onto it. The alloy is one ordered arrangement, with the same composition in every layer, so its gap can differ from a random alloy's. All but three planes at each face of the film move sideways as one, so in its middle the octahedra can't tilt, nor the film polarise in its plane. Each electrode is centred on the fourfold axis of a simple perovskite's cell, and the stack is held to whatever symmetry it has.", "method": "Plane-wave PAW DFT in VASP 6.6.1 at 520 eV, with 3 irreducible k-points, Gaussian smearing of 0.15 eV and no spin. For each face the learned potential PET-MAD proposed structures, from the registries that keep a simple perovskite's fourfold axis, at one orientation of the electrode. Where it found several low ones, they were ranked by three DFT steps each, in a film of 9 cation planes whose middle was held as in the bulk. The whole stack's atoms and its third cell vector were then relaxed in r²SCAN+rVV10, with PET-MAD proposing the steps. Every other method is a single point on that structure. A barrier is the distance from the Fermi level to the film's band edge, extrapolated to its outermost cations along the straight line of the electrostatic potential at its middle's atoms, whose slope is the field. In a polar (001) fluorite that line is fitted with a tail from each face, which falls to 31% a plane, so its field is the one that the middle would have without the faces' distortions. r²SCAN+rVV10's edges are those of a crystal that repeats the film's middle, on a Γ-centred mesh and without spin–orbit coupling. Each other method's edges are those, moved by its difference from r²SCAN+rVV10 in the bulk. r²SCAN+rVV10, PBEsol, LDA and RPBE, whose gaps are too small, are each self-consistent in the whole stack, as is TASK, whose gap is wider. The values with HSE06's edges keep r²SCAN+rVV10's potential and Fermi level in the stack. HSE06's shift of the bulk's edges is calculated with the PAW file Pb_d, and everything else with Pb_d_GW. The polarisation is the Berry phase of the crystal that repeats the middle, and the displacement field adds the electrons' response to the film's field, by PBEsol's optical permittivity. A layer's offset is null where it lacks a fifth or more of the bulk's anions. A contact is a pair within 1.2 times the sum of its covalent radii, and isn't a bond where anions lie between two metals.", "known_errors": "These ideal interfaces miss our marks against measured ones, which are rough, oxidised and full of defects. Our 52 barriers with HSE06's edges are a mean of 0.6 eV (28%) off, counting three that we couldn't calculate as wholly wrong, and their changes between electrodes 0.47 eV (94%), with 71% of signs right. In GaN the Fermi level always came out too near the valence band, by up to 1.2 eV. In our own tests, HSE06 in the whole stack differed from its edges alone by a mean of 0.15 eV, and by up to 0.7 (25%). An electrode twice as thick moved two stacks' barriers by up to 0.07 eV (3%), and Quantum ESPRESSO matched VASP's PBEsol barriers to a mean of 0.01 eV (under 1%). The barriers' changes on switching also miss our mark. Eight are a mean of 0.7 eV (130%) from measured ones, which is worse than guessing no change. SrRuO₃'s screening length on BaTiO₃ is 2.1 and 3.4 times two measured ones. An electrode twice as thick moved two stacks' changes by 0.05 eV (14 and 10%). Faces of nearly the same energy can have very different barriers, and the search can miss a lower one. Between HfO₂, Hf₀.₅Zr₀.₅O₂ and ZrO₂ on one electrode, beyond the usual shift between those films, 30% of the barriers differed by over 0.25 eV (14% of their mean), and the worst by 2.5 eV, which can reverse the change on switching. So such a difference may come from the face that was found, and not from the film or electrode.", "numerical_checks": "The relaxation took 7 DFT points, and left a largest force of 0.024 eV/Å. A single point with spin kept some moments, but changed the energy by under 0.005 eV a cell, which is too little to tell whether the stack is magnetic. A finer k-mesh moves PBEsol's barriers by up to 0.010 eV (0.4% of its gap), and the voltage across the film from -0.457 to -0.458 V (by 0%).", "doubts": ["The electrode is strained by up to 5.2%."], "the_film's_bulk": {"lattice": "stress-free", "atoms_in_its_cell": 10, "that_cell's_r²SCAN+rVV10_edges_A": [5.64, 5.64, 4.257], "angles_deg": [90.0, 90.0, 90.0], "gaps_eV": {"r²SCAN+rVV10": 2.8, "PBEsol": 2.39, "LDA": 2.34, "RPBE": 2.49, "TASK": 3.41, "HSE06": 3.51}, "the_polar_phase's_r²SCAN+rVV10_polarisation_across_the_film_uC_per_cm2": 84.5, "its_PBEsol_optical_permittivity": 6.25}, "the_electrodes": {"crystal": "CsCl-type RhAl", "face": "Rh-ended RhAl(001)", "r²SCAN+rVV10_bulk_a_b_c_A": [2.975, 2.975, 2.975], "principal_strains_to_fit_the_film_percent": [-5.2, -5.2], "atomic_planes": 7, "atoms_in_its_first_plane": {"Rh": 4}}, "on_switching": {"about": "The downward state is the upward one inverted. Each electrode keeps one registry in both polarities, but its bonding can change. Symmetry holds its faces, which may be at a saddle point. The effective screening length is ε₀ times the barrier's change over the displacement field's, and is negative where that bonding outweighs the imperfect screening.", "either_electrode": {"electron_barrier_with_the_polarisation_pointing_away_less_towards_it_eV": {"r²SCAN+rVV10": 0.42, "PBEsol": 0.46, "LDA": 0.48, "RPBE": 0.48, "TASK": 0.46, "the_methods_agree_in_sign": "yes", "PBEsol_on_a_finer_k-mesh": 0.46}, "r²SCAN+rVV10_effective_screening_length_A": 0.023}}, "polarised_upwards": {"outcome": "It stays polar, with 98% of the bulk's polarisation across its middle.", "between_the_outermost_cation_planes_A": 33.76, "barriers_at_the_bottom_and_top_eV": {"HSE06's edges on r²SCAN+rVV10's line-up": {"for_electrons": [1.73, 1.32], "for_holes": [1.78, 2.2]}, "r²SCAN+rVV10": {"for_electrons": [1.43, 1.01], "for_holes": [1.38, 1.8]}, "PBEsol": {"for_electrons": [1.25, 0.79], "for_holes": [1.15, 1.61]}, "LDA": {"for_electrons": [1.21, 0.73], "for_holes": [1.13, 1.61]}, "RPBE": {"for_electrons": [1.29, 0.82], "for_holes": [1.2, 1.68]}, "TASK": {"for_electrons": [1.69, 1.23], "for_holes": [1.72, 2.18]}, "PBEsol_on_a_finer_k-mesh": {"for_electrons": [1.26, 0.8], "for_holes": [1.14, 1.6]}}, "upward_field_in_the_film_MV_per_cm": {"r²SCAN+rVV10": -1.2, "PBEsol": -1.4, "LDA": -1.4, "RPBE": -1.4, "TASK": -1.4}, "r²SCAN+rVV10_in_the_middle": {"upward_polarisation_of_its_structure_at_no_field_uC_per_cm2": 82.4, "upward_displacement_field_uC_per_cm2": 81.7, "strain_across_the_film_percent": -0.1}, "r²SCAN+rVV10_cation_planes_from_the_bottom": {"height_A": [0.0, 1.83, 4.17, 6.08, 8.43, 10.34, 12.68, 14.59, 16.94, 18.85, 21.19, 23.1, 25.44, 27.35, 29.67, 31.6, 33.76], "cations'_offset_above_their_layer's_anions_A": [0.54, 0.31, 0.47, 0.35, 0.47, 0.35, 0.47, 0.35, 0.47, 0.35, 0.47, 0.35, 0.47, 0.35, 0.45, 0.37, 0.26], "that_offset_in_the_bulk_A": [0.48, 0.36, 0.48, 0.36, 0.48, 0.36, 0.48, 0.36, 0.48, 0.36, 0.48, 0.36, 0.48, 0.36, 0.48, 0.36, 0.48], "states_at_the_Fermi_level_per_eV_and_cation": [0.096, 0.02, 0.0047, 0.00079, 0.00024, 2.9e-05, 1.9e-05, 1.3e-06, 2.7e-06, 2e-06, 1.7e-05, 6.3e-05, 0.00027, 0.0011, 0.011, 0.037, 0.31], "cations'_mean_Bader_charge_e": [1.35, 2.45, 1.4, 2.46, 1.4, 2.46, 1.4, 2.46, 1.4, 2.46, 1.4, 2.46, 1.4, 2.46, 1.4, 2.45, 0.97]}, "r²SCAN+rVV10_interfaces": {"bottom": {"outermost_cations_to_the_electrode's_first_plane_A": 2.57, "that_plane's_buckling_A": 0.15, "outermost_non-metals'_heights_beyond_those_cations_A": {"O": [0.49, 0.59]}, "contacts_from_the_film_to_the_electrode": [{"pair": "O–Rh", "per_nm2": 6.3, "shortest_and_mean_A": [1.92, 1.96]}, {"pair": "Pb–Rh", "per_nm2": 6.3, "shortest_and_mean_A": [2.64, 2.64]}], "Bader_charge_of_the_electrode's_nearer_half_e_per_nm2": 1.79, "outermost_non-metals'_mean_Bader_charges_e": {"O": -1.11}, "search": "PET-MAD relaxed 8 structures, and DFT tried 2. In J/m² over the chosen one, as the mean of both polarities, they had 0.00, 0.39 in r²SCAN+rVV10, roughly, and 0.00, 0.24 on PET-MAD."}, "top": {"outermost_cations_to_the_electrode's_first_plane_A": 2.5, "that_plane's_buckling_A": 0.15, "outermost_non-metals'_heights_beyond_those_cations_A": {"O": [-0.38, -0.14]}, "contacts_from_the_film_to_the_electrode": [{"pair": "Pb–Rh", "per_nm2": 6.3, "shortest_and_mean_A": [2.57, 2.57]}], "Bader_charge_of_the_electrode's_nearer_half_e_per_nm2": -1.13, "outermost_non-metals'_mean_Bader_charges_e": {"O": -1.21}, "search": "PET-MAD relaxed 8 structures, and DFT tried 2. In J/m² over the chosen one, as the mean of both polarities, they had 0.00, 0.39 in r²SCAN+rVV10, roughly, and 0.00, 0.24 on PET-MAD."}}, "r²SCAN+rVV10_structure": {"formula": "O50Pb18Ti8Zr8Rh16Al12", "cell_A": [[5.64, 0.0, 0.0], [0.0, 5.64, 0.0], [0.0, 0.0, 48.076]], "only_these_atoms_are_printed": "those from 0.7 Å inside the outermost cations' planes to 3.7 Å outside", "atoms_x_y_z_A": "Rh 0.00 0.00 -2.64; Rh 2.82 2.82 -2.64; Rh 0.00 2.82 -2.51; Rh 2.82 0.00 -2.49; O 0.00 2.82 -0.59; O 2.82 0.00 -0.49; Pb 0.00 0.00 0.00; Pb 2.82 2.82 0.00; O 0.00 2.82 33.38; O 2.82 0.00 33.62; Pb 0.00 0.00 33.76; Pb 2.82 2.82 33.76; Rh 2.82 0.00 36.17; Rh 0.00 2.82 36.21; Rh 0.00 0.00 36.32; Rh 2.82 2.82 36.32"}}, "run_times": ["r²SCAN+rVV10 relaxation of the film's bulk crystal in VASP (10 atoms): 1,257 s on 32 vCPUs (AMD EPYC).", "r²SCAN+rVV10, PBEsol, LDA, RPBE, TASK band edges of the film's bulk crystal in VASP (10 atoms): 85 s on 32 vCPUs (Intel Xeon).", "r²SCAN+rVV10, HSE06 band edges of the film's bulk crystal in VASP (10 atoms): 693 s on 32 vCPUs (Intel Xeon).", "r²SCAN+rVV10 Berry phases and PBEsol optical permittivity of the film's bulk crystal in VASP (10 atoms): 936 s on 32 vCPUs (AMD EPYC).", "r²SCAN+rVV10 relaxation of an electrode's bulk crystal in VASP (2 atoms): 98 s on 16 vCPUs (AMD EPYC).", "search for an interface's structure with the learned potential PET-MAD, 2 runs (62 atoms): 40 s each on 8 vCPUs (AMD EPYC).", "first relaxation of a capacitor with the learned potential PET-MAD, 3 runs (72 to 112 atoms): 12 to 13 s each on 8 vCPUs (AMD EPYC, Intel Xeon).", "r²SCAN+rVV10 relaxation of a capacitor in VASP, with steps from PET-MAD, 3 runs (72 to 112 atoms): 946 to 4,174 s each on 32 vCPUs (AMD EPYC, Intel Xeon).", "r²SCAN+rVV10 single point of a capacitor in VASP, with Bader charges by critic2 (112 atoms): 1,425 s on 32 vCPUs (AMD EPYC).", "PBEsol, LDA, RPBE single points of a capacitor in VASP (112 atoms): 1,088 s on 32 vCPUs (AMD EPYC).", "PBEsol single point of a capacitor in VASP (112 atoms): 1,020 s on 32 vCPUs (AMD EPYC).", "r²SCAN+rVV10 single point of a capacitor with spin in VASP (112 atoms): 2,483 s on 32 vCPUs (AMD EPYC).", "TASK single point of a capacitor in VASP (112 atoms): 1,114 s on 32 vCPUs (AMD EPYC).", "r²SCAN+rVV10 band edges and Berry phase of a crystal that repeats the film's middle in VASP (10 atoms): 95 s on 32 vCPUs (AMD EPYC)."]}